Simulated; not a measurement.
{"formula": "HgGeSe", "space_group": "P2_1/m", "property": "lattice thermal conductivity", "of": {"temperature_K": 300}, "method": {"name": "the phonons' Boltzmann equation with three-phonon, four-phonon and isotope scattering but none by electrons, and wave-like tunnelling between branches, on forces from r²SCAN+rVV10", "program": "The DFT code, phono3py 4.13 and FourPhonon 1.3, with our own scripts for the force constants", "known_error": "In our tests near 300 K, some in PBEsol, crystals that were too anharmonic for this method or had imaginary modes came out at 0.3 to 4 times the measured value."}, "notes": ["The crystal is taken as perfectly ordered, and any mixing of its elements on one kind of site, as in a solid solution, would usually lower the conductivity, and greatly if their masses differ widely.", "The supercells' electrons are smeared by 0.2 eV, which weakens any anomaly that comes from the Fermi surface.", "Wavevectors q are in the reciprocal axes of the conventional cell.", "The values leave out spin–orbit coupling."], "caution": "Some of these results are doubtful; see the notes after them.", "values": {"conductivity_W_per_m_K": null}, "structure": {"cell": {"a": 4.224, "b": 3.904, "c": 8.849, "beta": 89.88}, "sites": [["Hg", "2e", 0.2521, 0.25, 0.474], ["Ge", "2e", 0.1779, 0.25, 0.1488], ["Se", "2e", 0.232, 0.25, 0.8503]], "relaxed_in": "r²SCAN+rVV10", "starting_structure": "a calculated one from the Alexandria database"}, "ground_state": {"method": "r²SCAN+rVV10", "program": "dft", "energy_above_hull_meV_per_atom": 70, "magnetic_order": "none"}, "notes_on_the_results": {"notes": ["The conductivity isn't settled, since at 300 K the calculated widths of its phonons are on average 12.6% of their frequencies, and we trust this perturbation theory only up to 8%. The fitted force constants give no imaginary phonon.", "The solution itself came to 0.90 W/(m K), as a mean over directions. That and the figures below may be far off, and count as no values. In our tests, crystals that were too anharmonic mostly came out at 0.4 to 0.9 times their measured conductivities, but CuI at 4 times. The force constants were fitted to the forces in 244 randomly displaced supercells, without the long-range forces of Born charges, which need a gap.", "By direction, the solution came to 1.02 W/(m K) along a, 1.45 along b and 0.23 along c.", "In r²SCAN+rVV10 the crystal has no gap, or one of under 0.1 eV. Heat that electrons carry, which is most of a good metal's, is left out, and so is their scattering of phonons. In our test, InAs, InSb and black phosphorus, whose calculated gaps are under 0.1 eV, came within 13% of their measured conductivities. Cu, TiC and θ-TaN came within 15% of the lattice's part in published calculations that have that scattering, but W was 4 times as high. Al was about 2 to 3.5 times as high as published even without it. TiN, HfN, TaC and NbC, which were checked for their high values, were 4 to 9 times as high as published lattice parts.", "The heat capacity is 1.67 MJ/(m³ K). In displacements as large as classical thermal motion's, the cubic forces are 28% of the harmonic ones. The strongest bonds set that figure, which says little of a loosely held atom. Over all the modes, most of which carry little heat, the phonons' widths are on average 12.6% of their frequencies. Four-phonon collisions make 20% of the scattering of those that carry the heat.", "Half of the heat is carried by phonons below 46 cm⁻¹, and nine tenths below 138, in a spectrum that reaches 209. Half is carried by free paths of over 2.4 nm, in modes that hold 7.6% of the heat capacity. Half is carried by phonons that are faster than 1.5 km/s, and half by those that live longer than 1.4 ps. These medians follow whichever modes still carry the heat, so more scattering can raise them. Those figures are of the mean over directions. In the worst one, half of the heat is carried by modes that hold 0.98% of the heat capacity, and the carriers' velocities have a median component that way of 0.64 km/s, and their lifetimes a median of 1.8 ps. In the best, those are 4.3%, 1.4 km/s and 1.5 ps.", "By frequency, in steps of 20 cm⁻¹ from zero, the shares of the heat are 21, 23, 19, 14, 5, 3, 4, 4 and 3%, with 3% above 180. By branch, counted from the lowest at each wavevector, the first 6 carry 16, 10, 10, 12, 13 and 10%, and the other 12 together 29%.", "These are the 8 modes with the largest shares of the heat on this mesh of 2,023 wavevectors, each with its number of equivalent wavevectors, its frequency, speed and lifetime, and their joint share: branch 1 at q = (0, 1/17, 0), ×2, 5 cm⁻¹, 1.1 km/s, 120 ps, 1.0%; branch 1 at q = (0, 0, 1/7), ×2, 4 cm⁻¹, 0.64 km/s, 220 ps, 0.8%; branch 2 at q = (1/17, 1/17, 0), ×4, 7 cm⁻¹, 1.1 km/s, 47 ps, 0.8%; branch 2 at q = (0, 0, 1/7), ×2, 4 cm⁻¹, 0.72 km/s, 150 ps, 0.7%; branch 5 at q = (1/17, 1/17, 2/7), ×4, 29 cm⁻¹, 2.9 km/s, 5.0 ps, 0.4%; branch 5 at q = (1/17, 1/17, −1/7), ×4, 28 cm⁻¹, 3.1 km/s, 4.5 ps, 0.4%; branch 5 at q = (1/17, 1/17, 1/7), ×4, 28 cm⁻¹, 3.0 km/s, 4.4 ps, 0.4%; branch 3 at q = (1/17, 0, 0), ×2, 10 cm⁻¹, 2.0 km/s, 13 ps, 0.4%. The modes nearest Γ also stand for the longer waves that the mesh misses, so their shares, and those of the lowest frequencies, depend on the mesh. The four-phonon rates are sampled at random, so the lifetime and share of a mode that is scattered mostly that way can be far off.", "It would be 34% higher without four-phonon scattering, the same with one isotope of each element, and 13% lower by relaxation times, which treat every collision as resisting the flow. Tunnelling between modes gives 18% of it, or 0.16 W/(m K), which is left out of the shares of the heat above. Our own correction for the longest sound waves, which phono3py's mesh samples poorly, gives 2% of the conductivity. In grains of 100 nm, whose walls scatter every phonon, it is 0.86 W/(m K), or 96% as much. Of the heat in those grains, tunnelling aside, half is carried below 48 cm⁻¹ and nine tenths below 141, and the lowest three branches carry 34%. With the bulk crystal's tunnelling, the conductivity within such a grain is 0.99 W/(m K) along a, 1.39 along b and 0.21 along c. Tunnelling isn't calculated again for the mean values without four-phonon scattering, with one isotope of each element and in grains, but is held at 0.16 W/(m K).", "By the fitted force constants, the lowest optical mode at Γ is 13 cm⁻¹, moving the atoms mostly along a, with 43% of its kinetic energy on Hg, 30% on Se and 27% on Ge; and the lowest mode of the waves that double the cell, at q = (0, 0, 1/2), is 9 cm⁻¹, moving the atoms mostly along b, with 100% of its kinetic energy on Hg. Under 40 cm⁻¹ the fit can be off by tens of cm⁻¹, and can hide a weak instability.", "At 300 K its phonons are strongly damped. Heat then also shifts their frequencies, which is left out, and can change the value by a third or more.", "Its harmonic spectrum, by frozen waves, leaves it unsettled whether any mode is imaginary.", "The remaining notes are on the crystal's structure and ground state.", "The crystal's relaxation moved far from the starting structure."]}, "run_times": {"this_property": ["Drawing of randomly displaced supercells: 1 s on 4 vCPUs (Intel Xeon).", "r²SCAN+rVV10 single point, 248 runs: from 14 s (18 atoms, 45 k-points) to 96 s (24 atoms, 96 k-points) on 16 vCPUs, summing to 2.9 h.", "phono3py and FourPhonon, phonon Boltzmann transport with three-phonon scattering and randomly sampled four-phonon processes, after a fit of force constants to given forces (6 atoms, 2,023 three-phonon q-points): 6.7 min on 16 vCPUs (AMD EPYC).", "Together these used 48 vCPU-hours."]}}